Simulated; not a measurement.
{"formula": "Ir2ZnIn", "space_group": "Fm-3m", "property": "Bader charges", "method": {"name": "r²SCAN, with Bader's analysis of the density", "program": "our DFT code", "known_error": "In our tests on over 100 crystals, our DFT code's and VASP's mean charges of an element differed by 0.01 e in the median, and by about 0.3 e at most, in perchlorates, where our DFT code's match a calculation with all the electrons."}, "notes": ["A Bader charge is not an oxidation state: in a salt it's usually smaller, and in an alloy it also counts how the atoms share the space.", "Our own script averages the atoms' charges, and gives any maximum of the density on a bond between two like atoms of a non-metal or metalloid to those atoms.", "Electrons between the atoms, as in an electride, count as an atom's unless the density has a maximum there.", "The values leave out spin–orbit coupling."], "values": {"mean_charges_e": {"Ir": -0.78, "Zn": 0.63, "In": 0.94}, "mean_basin_volumes_Å3": {"Ir": 18.9, "Zn": 10.3, "In": 12.7}}, "structure": {"cell": {"a": 6.24}, "sites": [["Ir", "8c", 0.25, 0.25, 0.25], ["Zn", "4a", 0, 0, 0], ["In", "4b", 0.5, 0.5, 0.5]], "relaxed_in": "r²SCAN", "starting_structure": "a calculated one from the Alexandria database"}, "ground_state": {"method": "r²SCAN", "program": "our DFT code", "energy_above_hull_meV_per_atom": 64, "magnetic_order": "none"}, "run_times": {"this_property": ["Our DFT code, r²SCAN single point with Bader charges (4 atoms, 15×15×15 k-mesh): 7 s on 4 vCPUs (AMD EPYC)."]}}